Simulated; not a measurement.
{"material": "HfSeS on MoSSe", "family": "stacked monolayers of transition-metal dichalcogenides", "design": {"first": "MoSSe", "second": "HfSeS"}, "what": "The band offsets of one monolayer on another. The barrier for an electron is the second sheet's conduction edge less the first's, and for a hole the first's valence edge less the second's. Where a sheet's two faces are of different elements, the one named last faces the other sheet. A polar sheet's free structure may be given either way up. No sheet's stability was tested. Structures are Cartesian, in Å.", "method": "Each free sheet is relaxed in r²SCAN+rVV10 within its structure type, after a rough relaxation in PBEsol. Its band edges against the vacuum are HSE06's, with r²SCAN's shift by spin–orbit coupling. A slightly strained common cell, relaxed in r²SCAN+rVV10, adds the dipole that joining makes. It stands for a twisted or incommensurate stack, on which the spacing and binding depend. The sheets' mixing of states and screening of each other are left out, as are excitons, and an alloy is one ordered cell. All is in VASP, without spin polarisation.", "check_against_measurements": {"summary": "Five measured barriers for electrons, all between dichalcogenides of Mo, W or Pt, were missed by 0.07 eV on average, and the difference between two that share a sheet by 0.13 eV, against 0.29 for predicting no change. Three are differences of excitons' energies that neglect their binding, so are probably too small (Baranowski 2017, Catanzaro 2023, Zhao 2024), one is converted from a valence offset (Li 2021, with Goryca 2019's gaps), and the only one from tunnelling spectra was missed by 0.26 eV (Zhang 2025). No polar sheet, no sheet of Zr, Hf or Pd, and no gap or binding energy was checked.", "properties": {"barrier for electrons": {"bar": "missed, with only five measured junctions and four independent changes, where it asks for six of each (their error in a change was 0.13 eV, against 0.29 for predicting none)", "least_change_taken_as_resolved": "0.3 eV"}}, "failed": {"barrier for holes": "an error in a change of 1.12 eV, against a bar of 0.35 and 1.07 for predicting no change, mostly through three doubtful measurements among nine"}}, "first": {"name": "MoSSe", "formula": "MoSeS", "structure_type": "trigonal prisms, like MoS₂", "edges_against_the_facing_vacuum_eV": {"r2SCAN": {"valence": -5.475, "conduction": -3.816}, "HSE06": {"valence": -5.696, "conduction": -3.662}, "HSE06_with_spin_orbit_shift": {"valence": -5.606, "conduction": -3.668}}, "edges_in_this_cell's_zone": ["K", "K"], "gap_eV": 1.938, "least_direct_gap_eV": 1.938, "vacuum_rise_from_far_to_facing_side_eV": -0.748, "before_relaxing": {"symbols": ["S", "Mo", "Se"], "cell": [[3.1571, 0.0, 0.0], [-1.57855, 2.734129, 0.0], [0.0, 0.0, 17.374148]], "positions": [[-0.0, 1.822753, 7.0], [0.0, 0.0, 8.576602], [-0.0, 1.822753, 10.374148]]}, "relaxed": {"symbols": ["S", "Mo", "Se"], "cell": [[3.239897, 0.0, 0.0], [-1.619949, 2.805833, 0.0], [0.0, 0.0, 17.215508]], "positions": [[-0.0, 1.870555, 7.0], [-0.0, 0.0, 8.522285], [-0.0, 1.870555, 10.215508]]}}, "second": {"name": "HfSeS", "formula": "HfSeS", "structure_type": "octahedra, like CdI₂", "edges_against_the_facing_vacuum_eV": {"r2SCAN": {"valence": -6.076, "conduction": -4.917}, "HSE06": {"valence": -6.325, "conduction": -4.769}, "HSE06_with_spin_orbit_shift": {"valence": -6.178, "conduction": -4.767}}, "edges_in_this_cell's_zone": ["Γ", "M"], "gap_eV": 1.411, "least_direct_gap_eV": 2.289, "vacuum_rise_from_far_to_facing_side_eV": -0.069, "before_relaxing": {"symbols": ["S", "Hf", "Se"], "cell": [[3.6465, 0.0, 0.0], [-1.82325, 3.157962, 0.0], [0.0, 0.0, 17.129279]], "positions": [[-0.0, 2.105308, 7.0], [0.0, 0.0, 8.438812], [1.82325, 1.052654, 10.129279]]}, "relaxed": {"symbols": ["S", "Hf", "Se"], "cell": [[3.689182, 0.0, 0.0], [-1.844591, 3.194925, 0.0], [0.0, 0.0, 16.992775]], "positions": [[-0.0, 2.12995, 7.0], [-0.0, 0.0, 8.385896], [1.844591, 1.064975, 9.992775]]}}, "alignment": "type II, with electrons in HfSeS and holes in MoSSe, 0.87 eV apart", "barriers_from_first_into_second_eV": {"electron": -1.064, "hole": 0.537}, "stack": {"principal_strains": [[-0.0069, -0.0069], [0.0071, 0.0071]], "spacing_A": 3.47, "rigid_binding_meV_per_A2": 15.56, "rise_of_second_sheet_by_the_dipole_eV": 0.035, "before_relaxing": {"symbols": ["S", "Mo", "Se", "S", "Mo", "Se", "S", "Mo", "Se", "S", "Mo", "Se", "S", "Hf", "Se", "S", "Hf", "Se", "S", "Hf", "Se"], "cell": [[6.434979, 0.0, 0.0], [-3.21749, 5.572855, 0.0], [0.0, 0.0, 23.547283]], "positions": [[0.0, 1.857618, 7.0], [0.0, 0.0, 8.522285], [0.0, 1.857618, 10.215508], [-1.608745, 4.644046, 7.0], [-1.608745, 2.786428, 8.522285], [-1.608745, 4.644046, 10.215508], [3.21749, 1.857618, 7.0], [3.21749, 0.0, 8.522285], [3.21749, 1.857618, 10.215508], [1.608745, 4.644046, 7.0], [1.608745, 2.786428, 8.522285], [1.608745, 4.644046, 10.215508], [1.382496, 2.027618, 13.554508], [0.31, 3.885237, 14.940404], [-0.762497, 2.027618, 16.547283], [4.599986, 0.17, 13.554508], [3.52749, 2.027618, 14.940404], [2.454993, 0.17, 16.547283], [-1.834993, 3.885237, 13.554508], [0.31, 0.17, 14.940404], [2.454993, 3.885237, 16.547283]]}, "relaxed": {"symbols": ["S", "Mo", "Se", "S", "Mo", "Se", "S", "Mo", "Se", "S", "Mo", "Se", "S", "Hf", "Se", "S", "Hf", "Se", "S", "Hf", "Se"], "cell": [[6.434979, 0.0, 0.0], [-3.21749, 5.572855, 0.0], [0.0, 0.0, 23.678427]], "positions": [[-0.00028, 1.857745, 7.000435], [-0.0005, 0.000388, 8.531849], [-0.002811, 1.858009, 10.23724], [-1.608513, 4.644538, 7.0], [-1.609147, 2.787136, 8.532328], [-1.607171, 4.647752, 10.231349], [3.21766, 1.857781, 7.000484], [3.218937, 0.000707, 8.53185], [3.218495, 1.858149, 10.238622], [1.60896, 4.643586, 7.000219], [1.608643, 2.785039, 8.532769], [1.609629, 4.639921, 10.234758], [1.381955, 2.027719, 13.702893], [0.310126, 3.884784, 15.081431], [-0.761426, 2.027618, 16.678427], [4.598999, 0.171693, 13.704689], [3.527895, 2.027824, 15.081437], [2.455364, 0.170158, 16.677773], [-1.83671, 3.881757, 13.707622], [0.309825, 0.170258, 15.080929], [2.455008, 3.885514, 16.678031]]}}, "run_times": ["r²SCAN+rVV10 relaxation of a free sheet in VASP, on 10×10 k-points (3 atoms): 259 s on 16 vCPUs (AMD EPYC).", "r²SCAN and HSE06 bands of a free sheet in VASP, on 18×18 k-points (3 atoms): 279 s on 16 vCPUs (Intel Xeon).", "r²SCAN bands of a free sheet with spin–orbit coupling in VASP, on 36×36 k-points (3 atoms): 435 s on 16 vCPUs (Intel Xeon).", "r²SCAN+rVV10 relaxation of a free sheet in VASP, on 9×9 k-points (3 atoms): 1,118 s on 16 vCPUs (AMD EPYC).", "r²SCAN and HSE06 bands of a free sheet in VASP, on 12×12 k-points (3 atoms): 145 s on 16 vCPUs (Intel Xeon).", "r²SCAN bands of a free sheet with spin–orbit coupling in VASP, on 24×24 k-points (3 atoms): 318 s on 16 vCPUs (Intel Xeon).", "r²SCAN+rVV10 search for the stack's spacing in VASP, on 4×4 k-points (21 atoms): 545 s on 16 vCPUs (Intel Xeon).", "r²SCAN+rVV10 relaxation of the stack in VASP, on 4×4 k-points (21 atoms): 614 s on 16 vCPUs (Intel Xeon).", "r²SCAN+rVV10 energy and dipole of the stack in VASP, on 4×4 k-points (21 atoms): 254 s on 16 vCPUs (Intel Xeon).", "r²SCAN+rVV10 energy and dipole of the stack's lower sheet in VASP, on 4×4 k-points (12 atoms): 210 s on 16 vCPUs (Intel Xeon).", "r²SCAN+rVV10 energy and dipole of the stack's upper sheet in VASP, on 4×4 k-points (9 atoms): 215 s on 16 vCPUs (AMD EPYC)."]}